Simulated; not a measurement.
{"formula": "Sn0.939Si0.061Se2", "space_group": "P-3m1", "property": "random alloy", "of": {"alloy": "Sn1-xSixSe2", "x": 0.061}, "method": {"name": "r²SCAN+rVV10 on a special quasirandom cell of 99 atoms, at 0 K and without the entropy of mixing; the gap is HSE06's without spin–orbit coupling, self-consistent on one k-point, plus what a dense mesh adds in the end members, and with degenerate band edges averaged", "program": "The DFT code, and icet 4.0 for the arrangement", "known_error": "In our tests on 150 semiconductors to which it gave 1 to 4 eV, HSE06 missed the measured gap by 0.3 eV on average, and was up to about 1 eV too narrow in ionic ones."}, "notes": ["In our tests two codes' mixing energies differed by up to 1.3 meV per atom, which here would be 0.07 eV in the interaction parameter.", "The cell holds only 2 Si atoms, so it is a rough stand-in for a random alloy, above all for the bowing.", "The distances are means over each shared site's 6 nearest atoms.", "The formation energy is relative to grey Sn, diamond Si and trigonal Se.", "Coordinates of k are in the reciprocal axes of the conventional cell."], "structure": {"cell": {"a": 3.806, "c": 6.236}, "sites": [[{"Sn": 0.939, "Si": 0.061}, "1a", 0, 0, 0], ["Se", "2d", "1/3", "2/3", 0.2512]], "relaxed_in": "r²SCAN+rVV10", "starting_structure": "one between the relaxed SnSe2 and SiSe2, both begun in the structure of SnSe2, which is a measured one from the Crystallography Open Database"}, "values": {"band_gap_eV": 1.24, "band_gap_with_spin_orbit_eV": 1.17, "gap_type": "indirect", "valence_top_at": "near k = (0.16, 0, 0.07)", "conduction_bottom_at": "near k = (0, 0.47, 0.35)", "least_direct_gap_at_the_points_calculated_eV": 2.04, "bowing_at_this_x_eV": 0.58, "bowing_with_spin_orbit_eV": 0.36, "end_members_gaps_in_this_structure_eV": {"SnSe2": 1.29, "SiSe2": 1.07}, "mixing_energy_meV_per_atom": 6.2, "interaction_parameter_eV_per_shared_site": 0.326, "formation_energy_eV_per_atom": -0.434, "density_g_per_cm3": 5.76, "volume_Å3_per_atom": 26.07, "volume_above_vegards_law_percent": 0.2, "mean_nearest_neighbour_distances_Å": {"Sn–Se": 2.71, "Si–Se": 2.52}}, "ground_state": {"method": "r²SCAN+rVV10", "program": "dft", "energy_above_hull_meV_per_atom": 13}, "notes_on_the_results": {"notes": ["The gap with spin–orbit coupling is HSE06's, less the 0.07 eV that the coupling takes from r²SCAN+rVV10's gap in this cell.", "Among measured and predicted phases the hull is of SnSe2 (P-3m1) and SiSe2 (P2_1/c), and lies 7 meV per atom below the end members in this structure, from which the mixing energy is taken.", "The structure is the supercell's average, in SnSe2's symmetry, and the atoms lie up to 0.21 Å from its sites. A learned potential took the relaxation's first steps, and DFT finished it.", "The SiSe₂ on the hull lies 15 meV per atom below a measured form, which is in space group Ibam (COD 2107125)."]}, "run_times": {"this_property": ["r²SCAN+rVV10 single point, 2 runs (3 atoms): 3 s (196 k-points) and 4 s (144 k-points, spin-polarised) on 4 vCPUs.", "r²SCAN+rVV10 relaxation, 2 runs (3 atoms): 6 s (144 k-points, 6 steps) and 9 s (576 k-points, 4 steps) on 4 vCPUs.", "r²SCAN+rVV10 single point with band energies, 3 runs (3 atoms, 320 k-points): from 4 s (bands at 36 k-points) to 5 s (bands at 62 k-points) on 4 vCPUs, summing to 14 s.", "r²SCAN+rVV10+SOC single point with band energies (3 atoms, 196 k-points, bands at 13 k-points): 6 s on 4 vCPUs (Intel Xeon 6975P-C).", "The learned potential PET-MAD, first guess at the structure, which DFT may not use (3 atoms): 12 s on 4 vCPUs (AMD EPYC).", "r²SCAN+rVV10 single point, 4 runs (3 atoms): from 6 s (196 k-points, spin-polarised) to 8 s (264 k-points) on 4 vCPUs (AMD EPYC), summing to 27 s.", "r²SCAN+rVV10 relaxation, 4 runs (3 atoms): from 8 s (196 k-points, 6 steps) to 12 s (375 k-points, 7 steps) on 4 vCPUs (AMD EPYC), summing to 36 s.", "r²SCAN+rVV10 relaxation (99 atoms, 2×2×2 k-mesh, 6 steps): 3.5 min on 16 vCPUs (AMD EPYC).", "r²SCAN+rVV10 single point with band energies, 4 runs (3 atoms): from 5 s (33 k-points, bands at 5 k-points) to 8 s (375 k-points, bands at 239 k-points) on 4 vCPUs (AMD EPYC), summing to 25 s.", "r²SCAN+rVV10 single point with band energies (99 atoms, 1 k-point, bands at 11 k-points): 2.5 min on 16 vCPUs (AMD EPYC).", "The learned potential PET-MAD, relaxations of the shaken end members, with the choice of their supercell (99 atoms): 72 s on 4 vCPUs (AMD EPYC).", "HSE06 single point with band energies, 4 runs (3 atoms, bands at 5 k-points): from 10 s (288 k-points) to 16 s (240 k-points) on 16 vCPUs (AMD EPYC), summing to 51 s.", "icet and the learned potential PET-MAD, search for a special quasirandom structure, and its relaxation to start DFT from (99 atoms): 70 s on 4 vCPUs (AMD EPYC).", "r²SCAN+rVV10+SOC single point with band energies, 2 runs (3 atoms, 33 k-points, bands at 5 k-points): 8 to 9 s each on 4 vCPUs (AMD EPYC).", "r²SCAN+rVV10+SOC single point with band energies (99 atoms, 1 k-point, bands at 2 k-points): 4.0 min on 16 vCPUs (AMD EPYC).", "HSE06 single point with unfolded bands (99 atoms, 1 k-point, bands at 5 k-points): 70 min on 32 vCPUs (AMD EPYC).", "Together these used 40 vCPU-hours.", "Of these, the runs added for a random alloy's supercell (methods run: r²SCAN+rVV10, a learned potential, HSE06, r²SCAN+rVV10+SOC) used 40 vCPU-hours.", "A calculation may also rest on runs that weren't added for it.", "Its runs, timed or not, include those on its pure end members."]}}